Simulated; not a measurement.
{"formula": "C12H22ClNO4", "space_group": "P2_1", "property": "electric field gradients and quadrupole couplings", "method": {"name": "r²SCAN+rVV10", "program": "dft", "known_error": "In our tests on 74 crystals, 83 quadrupole couplings of various elements lay typically 10% from the measured ones, and within 25% four times in five, though small ones can be far off."}, "notes": ["The gradients are for atoms at rest. Vzz is the tensor's principal value of largest size. A coupling is the size of eQVzz/h, for the isotope's tabulated quadrupole moment Q (Stone, IAEA, INDC(NDS)-0833, 2021). A site's number counts its element's sites in the structure's order.", "Our tests had no ²H, and no ¹⁴N in a molecule. Where water or a CH₃, NH₃ or NH₄ group turns, a measured coupling is an average, and can be far smaller.", "The remaining notes are on the crystal's structure and ground state.", "In a crystal of molecules, the gap in r²SCAN+rVV10 was typically 35 to 45% narrower than by G₀W₀ in our tests."], "caution": "Some of these results are doubtful; see the notes after them.", "values": {"sites": {"C1": {"Vzz_1e21_V_per_m2": -0.4, "asymmetry": 0.73}, "C2": {"Vzz_1e21_V_per_m2": -0.42, "asymmetry": 0.9}, "C3": {"Vzz_1e21_V_per_m2": 3.62, "asymmetry": 0.26}, "C4": {"Vzz_1e21_V_per_m2": 3.95, "asymmetry": 0.07}, "C5": {"Vzz_1e21_V_per_m2": 3.68, "asymmetry": 0.42}, "C6": {"Vzz_1e21_V_per_m2": -4.0, "asymmetry": 0.99}, "C7": {"Vzz_1e21_V_per_m2": 3.55, "asymmetry": 0.39}, "C8": {"Vzz_1e21_V_per_m2": -0.42, "asymmetry": 0.37}, "C9": {"Vzz_1e21_V_per_m2": -0.68, "asymmetry": 0.71}, "C10": {"Vzz_1e21_V_per_m2": -0.54, "asymmetry": 0.83}, "C11": {"Vzz_1e21_V_per_m2": -0.93, "asymmetry": 0.95}, "C12": {"Vzz_1e21_V_per_m2": 3.67, "asymmetry": 0.86}, "H1": {"Vzz_1e21_V_per_m2": 2.73, "asymmetry": 0.02, "isotope": "2H", "quadrupole_coupling_size_MHz": 0.189, "highest_NQR_line_MHz": 0.142}, "H2": {"Vzz_1e21_V_per_m2": 2.74, "asymmetry": 0.03, "isotope": "2H", "quadrupole_coupling_size_MHz": 0.189, "highest_NQR_line_MHz": 0.143}, "H3": {"Vzz_1e21_V_per_m2": 2.71, "asymmetry": 0.08, "isotope": "2H", "quadrupole_coupling_size_MHz": 0.187, "highest_NQR_line_MHz": 0.144}, "H4": {"Vzz_1e21_V_per_m2": 2.73, "asymmetry": 0.04, "isotope": "2H", "quadrupole_coupling_size_MHz": 0.189, "highest_NQR_line_MHz": 0.143}, "H5": {"Vzz_1e21_V_per_m2": 2.73, "asymmetry": 0.09, "isotope": "2H", "quadrupole_coupling_size_MHz": 0.189, "highest_NQR_line_MHz": 0.146}, "H6": {"Vzz_1e21_V_per_m2": 2.75, "asymmetry": 0.07, "isotope": "2H", "quadrupole_coupling_size_MHz": 0.19, "highest_NQR_line_MHz": 0.146}, "H7": {"Vzz_1e21_V_per_m2": 2.53, "asymmetry": 0.01, "isotope": "2H", "quadrupole_coupling_size_MHz": 0.175, "highest_NQR_line_MHz": 0.132}, "H8": {"Vzz_1e21_V_per_m2": 2.63, "asymmetry": 0.07, "isotope": "2H", "quadrupole_coupling_size_MHz": 0.182, "highest_NQR_line_MHz": 0.14}, "H9": {"Vzz_1e21_V_per_m2": 2.78, "asymmetry": 0.02, "isotope": "2H", "quadrupole_coupling_size_MHz": 0.192, "highest_NQR_line_MHz": 0.145}, "H10": {"Vzz_1e21_V_per_m2": 2.72, "asymmetry": 0.04, "isotope": "2H", "quadrupole_coupling_size_MHz": 0.188, "highest_NQR_line_MHz": 0.143}, "H11": {"Vzz_1e21_V_per_m2": 2.69, "asymmetry": 0.06, "isotope": "2H", "quadrupole_coupling_size_MHz": 0.186, "highest_NQR_line_MHz": 0.142}, "H12": {"Vzz_1e21_V_per_m2": 2.81, "asymmetry": 0.01, "isotope": "2H", "quadrupole_coupling_size_MHz": 0.194, "highest_NQR_line_MHz": 0.146}, "H13": {"Vzz_1e21_V_per_m2": 2.74, "asymmetry": 0.02, "isotope": "2H", "quadrupole_coupling_size_MHz": 0.189, "highest_NQR_line_MHz": 0.143}, "H14": {"Vzz_1e21_V_per_m2": 2.43, "asymmetry": 0.06, "isotope": "2H", "quadrupole_coupling_size_MHz": 0.168, "highest_NQR_line_MHz": 0.128}, "H15": {"Vzz_1e21_V_per_m2": 2.38, "asymmetry": 0.05, "isotope": "2H", "quadrupole_coupling_size_MHz": 0.165, "highest_NQR_line_MHz": 0.126}, "H16": {"Vzz_1e21_V_per_m2": 2.72, "asymmetry": 0.02, "isotope": "2H", "quadrupole_coupling_size_MHz": 0.188, "highest_NQR_line_MHz": 0.142}, "H17": {"Vzz_1e21_V_per_m2": 2.71, "asymmetry": 0.04, "isotope": "2H", "quadrupole_coupling_size_MHz": 0.188, "highest_NQR_line_MHz": 0.143}, "H18": {"Vzz_1e21_V_per_m2": 2.75, "asymmetry": 0.01, "isotope": "2H", "quadrupole_coupling_size_MHz": 0.19, "highest_NQR_line_MHz": 0.143}, "H19": {"Vzz_1e21_V_per_m2": 2.81, "asymmetry": 0.1, "isotope": "2H", "quadrupole_coupling_size_MHz": 0.194, "highest_NQR_line_MHz": 0.151}, "H20": {"Vzz_1e21_V_per_m2": 2.69, "asymmetry": 0.01, "isotope": "2H", "quadrupole_coupling_size_MHz": 0.186, "highest_NQR_line_MHz": 0.14}, "H21": {"Vzz_1e21_V_per_m2": 2.79, "asymmetry": 0.02, "isotope": "2H", "quadrupole_coupling_size_MHz": 0.193, "highest_NQR_line_MHz": 0.146}, "H22": {"Vzz_1e21_V_per_m2": 2.72, "asymmetry": 0.03, "isotope": "2H", "quadrupole_coupling_size_MHz": 0.188, "highest_NQR_line_MHz": 0.142}, "O1": {"Vzz_1e21_V_per_m2": -18.6, "asymmetry": 0.91, "isotope": "17O", "quadrupole_coupling_size_MHz": 11.5, "highest_NQR_line_MHz": 3.1}, "O2": {"Vzz_1e21_V_per_m2": -19.0, "asymmetry": 0.91, "isotope": "17O", "quadrupole_coupling_size_MHz": 11.8, "highest_NQR_line_MHz": 3.17}, "O3": {"Vzz_1e21_V_per_m2": -15.1, "asymmetry": 0.02, "isotope": "17O", "quadrupole_coupling_size_MHz": 9.36, "highest_NQR_line_MHz": 2.81}, "O4": {"Vzz_1e21_V_per_m2": 12.8, "asymmetry": 0.24, "isotope": "17O", "quadrupole_coupling_size_MHz": 7.94, "highest_NQR_line_MHz": 2.36}, "N": {"Vzz_1e21_V_per_m2": 2.5, "asymmetry": 0.89, "isotope": "14N", "quadrupole_coupling_size_MHz": 1.24, "highest_NQR_line_MHz": 1.2}, "Cl": {"Vzz_1e21_V_per_m2": -2.59, "asymmetry": 0.51, "Vzz_axis": "at 84° to the line to its nearest atom, an H", "isotope": "35Cl", "quadrupole_coupling_size_MHz": 5.12, "highest_NQR_line_MHz": 2.67}}}, "structure": {"cell": {"a": 6.165, "b": 7.73, "c": 13.803, "beta": 100.13}, "sites": [["C", "2a", -0.009, 0, 0.3169], ["C", "2a", 0.0131, 0.5832, 0.5833], ["C", "2a", -0.0011, 0.6072, 0.3129], ["C", "2a", 0.0087, 0.612, 0.992], ["C", "2a", 0.0471, 0.6518, 0.2102], ["C", "2a", 0.1757, 0.8676, 0.3216], ["C", "2a", 0.1747, 0.5149, 0.1646], ["C", "2a", 0.2123, 0.1571, 0.4604], ["C", "2a", 0.3917, 0.0192, 0.4677], ["C", "2a", 0.3982, 0.9416, 0.3664], ["C", "2a", 0.4011, 0.4782, 0.2253], ["C", "2a", 0.4781, 0.8283, 0.8116], ["H", "2a", 0.0198, 0.0989, 0.2638], ["H", "2a", 0.0599, 0.4869, 0.5325], ["H", "2a", 0.0604, 0.6351, 0.9217], ["H", "2a", 0.0355, 0.4733, 0.3349], ["H", "2a", 0.0998, -0.0001, 0.0136], ["H", "2a", 0.0786, 0.223, 0.9857], ["H", "2a", 0.1076, 0.1798, 0.8394], ["H", "2a", 0.0747, 0.3981, 0.1524], ["H", "2a", 0.1392, 0.6844, 0.5907], ["H", "2a", 0.1668, 0.4396, 0.7138], ["H", "2a", 0.1744, 0.132, 0.6838], ["H", "2a", 0.2068, 0.2135, 0.5325], ["H", "2a", 0.2533, 0.2632, 0.4138], ["H", "2a", 0.3083, 0.6887, 0.0753], ["H", "2a", 0.3033, 0.4893, 0.0331], ["H", "2a", 0.3569, 0.916, 0.5174], ["H", "2a", 0.3824, 0.4476, 0.301], ["H", "2a", 0.4404, 0.0413, 0.3167], ["H", "2a", 0.4676, 0.0981, 0.134], ["H", "2a", 0.4475, 0.5736, 0.5009], ["H", "2a", 0.4796, 0.3383, 0.6299], ["H", "2a", 0.496, 0.0934, 0.7715], ["O", "2a", 0.14, 0.7179, 0.3773], ["O", "2a", 0.1807, 0.8035, 0.225], ["O", "2a", 0.281, 0.8276, 0.8111], ["O", "2a", 0.3874, 0.1978, 0.1578], ["N", "2a", 0.2101, 0.5778, 0.0657], ["Cl", "2a", 0.44, 0.374, 0.923]], "relaxed_in": "r²SCAN+rVV10", "starting_structure": "a measured one from the Crystallography Open Database"}, "ground_state": {"method": "r²SCAN+rVV10", "program": "dft", "energy_above_hull_meV_per_atom": 135, "magnetic_order": "none"}, "notes_on_the_results": {"notes": ["By Löwdin's projections, Cl's p orbital along the axis of Vzz holds 1.94 electrons, and the two across it 1.86 each on average. These counts move charge from anions to cations, so they compare only between sites with like neighbours, and to about 0.03 electron. In our tests an imbalance of under 0.2 electron followed the gradient poorly.", "Where the asymmetry is near 1, Vzz's sign and axis say little.", "The remaining notes are on the crystal's structure and ground state.", "Its volume ends 6% smaller than in the measured structure from which it began. The calculation leaves out thermal and zero-point expansion."]}, "run_times": {"this_property": ["r²SCAN+rVV10 single point with electric field gradients (80 atoms, 60 k-points): 42 s on 16 vCPUs (Intel Xeon).", "r²SCAN+rVV10 single point (80 atoms, 60 k-points): 38 s on 16 vCPUs (AMD EPYC).", "Together these used 21 vCPU-minutes."]}}